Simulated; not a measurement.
{"formula": "W3MoB4", "space_group": "Imm2", "property": "orbital make-up of the electronic states", "method": {"name": "r²SCAN, with Löwdin's projections of the states", "program": "our DFT code", "known_error": "In our tests on 61 crystals, our DFT code and VASP agreed within 0.05 eV on a centre and 1 point on a share nine times in ten, but another choice of orbitals often changes a share by 10 to 60% of itself, and typically moves a centre by 0.1 eV, or by 0.3 for an early metal's d and 0.7 for a metal's p."}, "notes": ["Our DFT code projects the states on free atoms' orbitals, made orthogonal by Löwdin's method, and our own script averages over energy, so counts and shares are approximate.", "A shell's centre is the mean energy of the middle 80% of its filled states, over all its element's atoms, and its marks are the means around their 10% and 90% points. Its count includes its share of the bonds, so a formally empty shell has one too.", "Energies are from the Fermi level, and states are counted down to −17 eV. A shell may have gaps between its marks, so its centre is a mean and needn't be a level. Weight in a distant band can pull a mark far out, and the centre too.", "Densities of states are of both spins, and are converged to about 5%, except beside narrow peaks and in dips. Those at the Fermi level are averaged over about 0.1 eV, so beside a steep edge they take in its tail.", "The rest of the states lies in shells that aren't named, such as most elements' outer s, or in no orbital, as between the atoms. Most metals' empty p shells aren't projected on, so their neighbours' counts and shares take in part of that weight.", "These states are calculated without spin–orbit coupling, which would split W 5d."], "values": {"filled_shells": {"W 5d": {"electrons_per_atom": 4.9, "centre_eV": -4.34, "lower_mark_eV": -8.6, "upper_mark_eV": -1.0}, "Mo 4d": {"electrons_per_atom": 5.2, "centre_eV": -4.03, "lower_mark_eV": -8.1, "upper_mark_eV": -0.9}, "B 2p": {"electrons_per_atom": 2.5, "centre_eV": -6.04, "lower_mark_eV": -10.3, "upper_mark_eV": -3.1}}, "states_at_the_fermi_level_per_eV_per_atom": 0.29, "mean_states_per_eV_per_atom_in_ranges_from_the_fermi_level": {"−1.5 to 0 eV": 0.3, "−0.3 to 0 eV": 0.29, "0 to 0.3 eV": 0.29, "0 to 1.5 eV": 0.46}, "shares_at_the_fermi_level_percent": {"W 5d": 59, "Mo 4d": 25, "B 2p": 12, "the rest": 4}, "states_at_the_fermi_level_per_eV_per_atom_of_its_element": {"W 5d": 0.46, "Mo 4d": 0.57, "B 2p": 0.072}}, "structure": {"cell": {"a": 3.125, "b": 3.127, "c": 16.909}, "sites": [["W", "2a", 0, 0, 0], ["W", "2a", 0, 0, 0.3945], ["W", "2b", 0, 0.5, 0.6438], ["Mo", "2b", 0, 0.5, 0.2506], ["B", "2a", 0, 0, 0.5413], ["B", "2a", 0, 0, 0.8533], ["B", "2b", 0, 0.5, 0.1035], ["B", "2b", 0, 0.5, 0.7916]], "relaxed_in": "r²SCAN", "starting_structure": "a calculated one from the Open Quantum Materials Database"}, "ground_state": {"method": "r²SCAN", "program": "our DFT code", "energy_above_hull_meV_per_atom": 0, "magnetic_order": "none"}, "notes_on_the_results": {"notes": ["Within 1.5 eV of the Fermi level the density of states, per eV and atom and averaged over about 0.1 eV, is highest (0.68) at the upper end of that range. Within 1.5 eV of the Fermi level it is lowest (0.28) at −0.60 eV."]}, "run_times": {"this_property": ["Our DFT code, r²SCAN single point with density of states (8 atoms, 12×12×12 k-mesh, 21×21×21 k-mesh for the density of states): 54 s on 16 vCPUs (AMD EPYC)."]}}